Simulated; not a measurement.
{"formula": "NiTa2O6", "space_group": "P4_2/mnm", "property": "relaxed structure and ground state", "method": {"name": "PBE", "program": "VASP 6.6.1", "in_general": "The crystal is relaxed with density functional theory in VASP, a plane-wave PAW code, using PBE, a GGA functional, with spin. DFT starts from a learned potential's guess (PET-MAD or PET-OMat) where that lies near the starting structure, and from the starting structure too where the guess goes far. A few collinear magnetic orders are tried wherever a moment survives, and the relaxation keeps the starting symmetry unless such an order lowers it. All this is at 0 K, for perfectly ordered crystals, without zero-point energy, spin–orbit coupling, a Hubbard U or long-range dispersion forces. VASP gives the energies, forces and stresses, and our own optimiser moves the atoms and the cell, with the stress corrected for the finite cutoff."}, "values": {"volume_Å3_per_atom": 11.59, "density_g_per_cm3": 8.22, "formation_energy_eV_per_atom": -2.356, "band_gap_eV": 1.47, "least_direct_gap_eV": 1.5, "magnetic_order": "antiferromagnetic", "net_spin_moment_μB_per_formula_unit": 0.0, "largest_atomic_spin_moment_μB": 1.55}, "structure": {"cell": {"a": 4.785, "c": 9.113}, "sites": [["Ni", "2a", 0, 0, 0], ["Ta", "4e", 0, 0, 0.3306], ["O", "4f", 0.31, 0.31, 0], ["O", "8j", 0.2968, 0.2968, 0.326]], "relaxed_in": "PBE", "starting_structure": "a measured one from the Crystallography Open Database", "before_relaxation": {"space_group": "P4_2/mnm", "cell": {"a": 4.722, "c": 9.15}, "sites": [["Ni", "2a", 0, 0, 0], ["Ta", "4e", 0, 0, 0.3316], ["O", "4f", 0.307, 0.307, 0], ["O", "8j", 0.297, 0.297, 0.327]]}}, "measured": ["Measured at an unlisted temperature: a = 4.722 Å and c = 9.150 Å (Müller-Buschbaum and Wichmann, Zeitschrift für anorganische und allgemeine Chemie, 1986; COD 2002356). The relaxed volume is 2.3% larger. In the measured cell, the relaxed fractional coordinates put every atom within 0.02 Å of its measured place."], "notes_on_the_results": {"notes": ["Relaxed NiTa₂O₆: space group P4_2/mnm, 18 atoms in the primitive cell, 11.59 Å³ per atom, 8.22 g/cm³", "Neighbours: Ni has 6 O at 2.10 Å [NiO₆ octahedron, angles 82 to 98°]. Ta has 6 O (2 at 1.98 and 4 at 2.01 Å) [TaO₆ octahedron, angles 80 to 96°]. O1 has 2 Ta at 2.01 Å and 1 Ni at 2.10 Å. O2 has 2 Ta at 1.98 and 2.01 Å and 1 Ni at 2.10 Å. The shortest Ni–Ta distance is 3.01 Å and Ta–Ta 3.09 Å.", "Formation energy: −2.356 eV per atom, from ferromagnetic fcc Ni (space group Fm-3m), bcc Ta (space group Im-3m) and O₂ molecules.", "Magnetism: antiferromagnetic, with no net moment. Spins are opposed in half of the Ni–Ni pairs at 4.78 Å and in half at 5.68 Å. The spins form (100) layers 2.4 Å apart, two up and two down. The moments within atomic spheres, whose radii are about 0.4 of each atom's shortest bond and so grow with it, are Ni ±1.55, O1 ±0.03, O2 ±0.05 μB.", "This is the lowest state found from six collinear starts. On the structure relaxed from parallel spins, rougher runs with fewer k-points give the states these energies in meV per Ni, by the share of Ni–Ni pairs that are opposed: this order (half at 4.78 Å and half at 5.68 Å), −14.1; none at 4.78 Å and all at 5.68 Å, −0.6; none at 4.78 Å and half at 5.68 Å, −0.5; all at 4.78 Å and half at 5.68 Å, −0.2; parallel, 0. With the full k-points, and relaxed only where that promised a gain, this state lies 13.9 meV per Ni below parallel spins. This order promised next to none, so its structure is the one to which the parallel start relaxed. The list leaves out the state without moments, which lies at +914.", "Band gap (PBE): 1.47 eV, indirect. The least direct gap is 1.50 eV. That is in the zone of the magnetic cell, which is twice as large as the crystal's primitive cell and folds its bands."]}, "run_times": {"this_calculation": ["VASP, PBE single point, 12 runs: from 44 s (18 atoms, 32 k-points, spin-polarised, light settings) to 31 min (36 atoms, 64 k-points, spin-polarised) on 32 vCPUs, summing to 73 min.", "The learned potential PET-OMat, finite-difference Hessian to precondition DFT's relaxation (18 atoms): 10 s on 4 vCPUs (AMD EPYC).", "VASP, PBE relaxation (18 atoms, 32 k-points, spin-polarised, 3 steps): 3.5 min on 32 vCPUs (AMD EPYC).", "VASP, PBE single point with band energies (36 atoms, 64 k-points, bands at 107 k-points, spin-polarised): 94 min on 32 vCPUs (AMD EPYC).", "Together these used 91 vCPU-hours."]}}